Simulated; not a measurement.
{"formula": "LaP7", "space_group": "P2_1/c", "property": "band gap under pressure", "method": {"name": "r²SCAN, from cells of slightly less and more volume with the shape and atoms relaxed, at 0 K", "program": "dft", "known_error": "In our tests of r²SCAN on nine mostly stiff crystals without moments, the gap's dE/d ln V was on average 1.0 eV from the measured one and its dE/dP 7 meV per GPa, though a soft crystal's error per GPa can be many times that."}, "caution": "Some of these results are doubtful; see the notes after them.", "values": {"gap_slope_with_pressure_meV_per_GPa": -16.8, "gap_slope_with_log_volume_eV": 1.0, "least_direct_gap_slope_with_log_volume_eV": 0.78, "hydrostatic_bulk_modulus_GPa": 59.9}, "structure": {"cell": {"a": 7.047, "b": 11.763, "c": 10.342, "beta": 129.55}, "sites": [["La", "4e", 0.1136, 0.1511, 0.2159], ["P", "4e", 0.1629, 0.0113, 0.5089], ["P", "4e", 0.2682, 0.6002, 0.6802], ["P", "4e", 0.2874, 0.7195, 0.2493], ["P", "4e", 0.2966, 0.6613, 0.0493], ["P", "4e", 0.3146, 0.0353, 0.9094], ["P", "4e", 0.3163, 0.189, 0.0286], ["P", "4e", 0.3621, 0.1136, 0.7375]], "relaxed_in": "r²SCAN", "starting_structure": "a calculated one from the Materials Project"}, "ground_state": {"method": "r²SCAN", "program": "dft", "energy_above_hull_meV_per_atom": 0, "band_gap_eV": 1.05, "magnetic_order": "none"}, "notes_on_the_results": {"notes": ["With 2% less and more volume (steps of 0.02 in ln V), and the shape and atoms relaxed, the pressure changes by +1.26 and −1.14 GPa, which is a bulk modulus of 59.9 GPa. Each 1% of volume changes a by 0.33%, b by 0.34% and c by 0.33%, and the angles too.", "The r²SCAN gap changes by −20 meV when squeezed and by +20 meV when stretched, so dE/d ln V is 1.00 eV and dE/dP is −16.8 meV per GPa.", "The least direct gap changes by −16 meV when squeezed and by +15 meV when stretched, so its dE/d ln V is 0.78 eV and its dE/dP is −13.1 meV per GPa.", "A slope of under 1 eV in the volume is within the method's error, so even its sign is unsure.", "The remaining notes are on the crystal's structure and ground state.", "At its size, the gap in r²SCAN is typically 20 to 40% too narrow, by our tests, and can be under half the real one."]}, "run_times": {"this_property": ["r²SCAN relaxation in a fixed cell, 7 runs (32 atoms, 72 k-points): from 27 s (3 steps) to 60 s (6 steps) on 16 vCPUs (AMD EPYC), summing to 5.1 min.", "r²SCAN single point with band energies, 3 runs (32 atoms, bands at 43 k-points): from 22 s (16 k-points) to 25 s (18 k-points) on 16 vCPUs (AMD EPYC), summing to 72 s.", "Together these used 1.7 vCPU-hours."]}}